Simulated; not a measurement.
{"material": "amorphous SiO₂/largely crystalline HfO₂ with an oxide layer of 75% P and 25% Pa", "family": "dipole layers between amorphous silica and largely crystalline hafnia", "design": {"dopant": "P", "codopant": "Pa", "share": 25}, "added_cations_1e14_per_cm2": {"P": 5.44, "Pa": 1.81}, "method": "Learned potentials made this structure. NEP89 quenched the two films, and PET-MAD relaxed them, and then, with every mass set to 25 u, melted the middle of the stack at 5000 K, held it at 3200 K for 4.5 ps, cooled it to 1400 K in 9 ps and then to 100 K, and relaxed it. r²SCAN at 500 eV (PAW, Γ point, dipole correction) then relaxed it for up to 12 steps, towards 0.12 eV/Å. Atoms tagged 0 stayed where the potentials put them, and those tagged 2 moved as one body. The undoped stacks' and crystalline oxides' values were calculated beforehand in the DFT code, with the same PAW files. A threshold shift is the vacuum step of a blank, which is the same stack with a layer of HfO₂, less this stack's. In trials with P alone, no chain of bonds joined the silica to the hafnia in 3 of 16 cells. The shift of such a cell is that of two separate faces with the oxide between them, and not of a bonded gate stack.", "check_against_measurements": "This method missed its check: for six elements, differences between mean shifts were 0.32 V off, where 0.25 was allowed and predicting no change gives 0.44. That supports a large change's direction, and not its size. The other quantities are unchecked. No measured shift was compared for P. No measured shift was compared for Pa.", "limits": "There is no silicon channel, gate metal or fixed charge, and the layer was put at the interface by hand. The potentials have no explicit long-range electrostatics. PET-MAD's energies favour large dipoles more than r²SCAN's do, so it probably exaggerates differences between layers. The slab's free faces can set its gap. The melt's height is fixed by an assumed volume for each oxide, which the added thickness mostly repeats.", "note": "This is one small glass. Its step scatters from glass to glass by 0.6 to 1.2 V, depending on the layer, so only the mean of many is a prediction. A state's shares are as the DFT code divides it among the atoms, and another division would give other shares.", "zero_of_the_shifts": "The blank only adds HfO₂ to HfO₂, which should shift nothing, yet its vacuum step lies 0.26 ± 0.05 V from that of the stack with no layer, for an unknown cause. So the zero of these shifts is unsure by about that much, and those from the blank were mostly more negative than the measured ones.", "threshold_shift_of_all_cells_V": {"mean": -0.594, "standard_error": 0.094, "cells": 126, "mean_from_the_stack_with_no_layer": -0.326}, "r2SCAN": {"vacuum_step_hafnia_less_silica_eV": -1.7, "slab_gap_eV": 2.51, "highest_filled_state_shares": {"Si": 0.0, "O": 0.94, "Hf": 0.05, "P": 0.0, "Pa": 0.0}, "lowest_empty_state_shares": {"Si": 0.0, "O": 0.09, "Hf": 0.0, "P": 0.0, "Pa": 0.91}, "threshold_shift_V": 0.307, "largest_force_left_eV_per_angstrom": 0.115, "dopants": {"P": {"effective_coordination_number": 3.91, "oxygen_bond_angstrom": 1.541, "share_of_its_oxygens_on_Si": 0.0, "share_of_its_oxygens_on_Hf": 0.65}, "Pa": {"effective_coordination_number": 5.4, "oxygen_bond_angstrom": 2.195, "share_of_its_oxygens_on_Si": 0.0, "share_of_its_oxygens_on_Hf": 0.62}}, "Si_O_Si_bridges": 48, "oxygens_on_one_Si": 0, "O_O_bonds": 0}, "structure_from_the_learned_potentials": {"cell_angstrom": [10.5, 10.5, 30.0], "elements": "Si O O O O O O O O O Si Si O Si O O O O O Si O O Si Si Si O O Si O O O O O Si Si Si Si O O O Si O Si O O Si O Si O O O O O O O Si Si O O Si O Si Si O O Si O O O O O Si Hf Hf O Hf Hf O O O Hf O Hf O O O O O O O O O O O Hf Hf O O O O O O O O O O O Hf O O O Hf O Hf Hf O Hf O O Hf O Hf Hf O O Hf O O Hf O O Hf Hf O Hf O O O Hf O Hf O O Hf O P P P O O O Pa O O P O O O O P O O O O Pa O O O O O O P", "tags": "0100100000001111101000011001101000111101010101101010101100100110000111101112121222122222222111221122211212211212121112121222111221112121111212211111111111111111111111111111", "positions_angstrom": [[1.001, 0.464, 6.134], [0.734, 9.298, 9.881], [0.733, 9.462, 5.508], [10.414, 1.648, 5.793], [2.74, 8.908, 11.496], [9.079, 9.995, 8.472], [3.467, 5.588, 7.347], [7.79, 6.24, 5.146], [2.524, 7.428, 5.521], [0.857, 7.606, 7.459], [3.625, 1.691, 6.598], [9.263, 5.832, 5.729], [9.099, 1.837, 12.258], [4.196, 9.523, 11.443], [6.279, 1.949, 12.215], [7.631, 4.038, 12.103], [7.29, 6.614, 11.525], [1.061, 4.887, 7.696], [0.625, 0.022, 12.153], [0.24, 6.236, 8.089], [2.949, 3.075, 7.085], [9.174, 3.035, 7.826], [0.988, 7.881, 5.857], [8.147, 5.285, 11.192], [2.334, 3.74, 11.126], [4.939, 6.402, 5.198], [7.831, 2.153, 5.768], [0.087, 1.442, 11.533], [0.318, 6.377, 9.673], [4.55, 7.909, 7.278], [4.894, 1.844, 9.999], [6.599, 3.22, 7.826], [0.977, 0.293, 7.74], [2.572, 4.368, 7.959], [7.695, 2.489, 11.629], [0.04, 10.438, 8.996], [0.517, 6.201, 11.288], [7.438, 8.993, 10.323], [10.41, 6.859, 5.137], [5.368, 8.477, 11.91], [3.802, 6.824, 6.313], [7.787, 2.322, 10.03], [9.294, 2.764, 6.202], [8.025, 4.81, 9.616], [5.089, 1.95, 5.93], [6.434, 7.816, 10.869], [2.683, 3.926, 9.529], [7.906, 3.385, 8.803], [1.171, 2.654, 11.545], [3.947, 0.714, 7.832], [4.185, 0.483, 12.174], [9.305, 6.053, 7.353], [10.316, 1.223, 9.954], [6.349, 5.993, 7.308], [1.795, 5.215, 11.576], [4.742, 1.908, 11.615], [7.565, 9.588, 8.802], [6.233, 4.165, 5.372], [0.533, 7.697, 11.901], [6.339, 5.727, 5.702], [6.504, 0.295, 8.576], [4.978, 0.549, 9.035], [1.153, 9.117, 11.447], [2.498, 0.951, 5.686], [7.126, 8.416, 7.783], [6.422, 2.822, 6.239], [9.533, 4.225, 5.477], [9.653, 5.454, 11.696], [5.669, 7.157, 9.595], [3.709, 3.159, 11.859], [4.523, 9.757, 9.868], [5.906, 7.376, 8.014], [1.626, 7.553, 20.901], [8.908, 2.737, 20.725], [0.023, 4.01, 21.291], [8.739, 7.019, 24.435], [5.23, 7.793, 20.728], [1.736, 8.273, 22.85], [8.651, 3.982, 19.267], [1.739, 0.298, 23.045], [3.488, 9.685, 23.334], [5.238, 8.273, 22.852], [0.125, 10.447, 19.571], [10.492, 5.869, 24.858], [3.488, 3.062, 24.805], [8.739, 5.546, 23.049], [10.488, 8.309, 24.807], [5.237, 3.022, 22.849], [6.984, 3.061, 24.804], [6.988, 8.311, 24.81], [3.49, 0.622, 24.859], [3.505, 6.843, 20.864], [3.428, 4.246, 21.246], [1.562, 1.875, 16.822], [3.489, 4.434, 23.334], [10.488, 9.684, 23.337], [0.093, 3.433, 14.334], [0.519, 5.982, 14.118], [10.489, 3.061, 24.803], [6.988, 0.622, 24.863], [1.739, 3.024, 22.849], [6.908, 4.214, 21.258], [0.104, 10.349, 17.464], [3.489, 5.871, 24.861], [6.972, 6.814, 20.709], [8.738, 8.273, 22.852], [5.24, 0.298, 23.045], [6.921, 0.148, 19.482], [3.449, 2.923, 19.091], [5.237, 5.548, 23.045], [2.23, 0.206, 19.338], [6.988, 9.684, 23.338], [3.568, 9.49, 21.097], [1.74, 7.018, 24.432], [2.66, 3.583, 17.407], [0.744, 8.068, 16.086], [9.31, 8.15, 17.237], [8.738, 0.297, 23.049], [3.124, 7.929, 16.35], [5.239, 1.769, 24.432], [6.76, 1.89, 20.412], [8.738, 1.769, 24.434], [5.238, 7.019, 24.434], [6.987, 5.872, 24.859], [0.336, 1.636, 20.636], [1.771, 3.087, 20.662], [0.106, 9.276, 21.188], [10.489, 0.622, 24.859], [1.74, 1.771, 24.432], [3.137, 5.473, 17.924], [9.285, 2.564, 17.004], [8.709, 7.729, 20.831], [6.987, 4.435, 23.334], [1.571, 8.053, 18.991], [10.49, 4.434, 23.333], [7.218, 0.785, 15.051], [1.028, 3.831, 18.793], [10.363, 6.66, 20.862], [9.852, 4.388, 17.843], [1.741, 5.549, 23.042], [1.78, 6.773, 17.517], [3.484, 8.312, 24.804], [8.738, 3.023, 22.85], [5.646, 7.512, 16.959], [5.917, 4.045, 18.179], [0.847, 0.633, 16.341], [5.681, 4.141, 16.661], [7.17, 10.064, 15.972], [1.184, 4.76, 16.251], [7.556, 7.295, 17.24], [2.047, 10.198, 15.894], [8.712, 2.482, 15.139], [7.062, 0.029, 17.448], [9.028, 8.835, 19.1], [2.06, 8.661, 15.431], [10.224, 6.41, 17.825], [4.366, 3.41, 16.312], [8.811, 0.902, 19.621], [9.296, 4.853, 15.752], [3.48, 0.303, 20.212], [2.269, 8.564, 14.001], [5.976, 9.114, 15.721], [6.945, 9.405, 21.06], [3.339, 1.51, 21.153], [5.241, 3.464, 20.332], [5.265, 8.127, 18.76], [6.832, 3.533, 15.842], [4.794, 0.372, 19.423], [5.509, 5.632, 16.262], [10.377, 0.868, 15.196], [8.489, 9.306, 15.772], [0.188, 4.85, 14.976]]}, "structure_after_r2SCAN": {"cell_angstrom": [10.5, 10.5, 30.0], "elements": "Si O O O O O O O O O Si Si O Si O O O O O Si O O Si Si Si O O Si O O O O O Si Si Si Si O O O Si O Si O O Si O Si O O O O O O O Si Si O O Si O Si Si O O Si O O O O O Si Hf Hf O Hf Hf O O O Hf O Hf O O O O O O O O O O O Hf Hf O O O O O O O O O O O Hf O O O Hf O Hf Hf O Hf O O Hf O Hf Hf O O Hf O O Hf O O Hf Hf O Hf O O O Hf O Hf O O Hf O P P P O O O Pa O O P O O O O P O O O O Pa O O O O O O P", "tags": "0100100000001111101000011001101000111101010101101010101100100110000111101112121222122222222111221122211212211212121112121222111221112121111212211111111111111111111111111111", "positions_angstrom": [[1.001, 0.464, 6.134], [0.732, 9.296, 9.869], [0.733, 9.462, 5.508], [10.414, 1.648, 5.793], [2.737, 8.925, 11.486], [9.079, 9.995, 8.472], [3.467, 5.588, 7.347], [7.79, 6.24, 5.146], [2.524, 7.428, 5.521], [0.857, 7.606, 7.459], [3.625, 1.691, 6.598], [9.263, 5.832, 5.729], [9.134, 1.869, 12.259], [4.202, 9.522, 11.448], [6.294, 1.952, 12.204], [7.65, 4.043, 12.114], [7.304, 6.617, 11.528], [1.061, 4.887, 7.696], [0.624, 0.024, 12.145], [0.24, 6.236, 8.089], [2.949, 3.075, 7.085], [9.174, 3.035, 7.826], [0.988, 7.881, 5.857], [8.164, 5.29, 11.196], [2.354, 3.746, 11.122], [4.939, 6.402, 5.198], [7.831, 2.153, 5.768], [0.105, 1.449, 11.52], [0.307, 6.38, 9.675], [4.55, 7.909, 7.278], [4.891, 1.844, 9.996], [6.599, 3.22, 7.826], [0.977, 0.293, 7.74], [2.572, 4.368, 7.959], [7.712, 2.494, 11.632], [0.037, 10.44, 8.99], [0.529, 6.207, 11.287], [7.438, 8.996, 10.324], [10.41, 6.859, 5.137], [5.364, 8.464, 11.911], [3.802, 6.824, 6.313], [7.797, 2.324, 10.035], [9.294, 2.764, 6.202], [8.041, 4.807, 9.625], [5.089, 1.95, 5.93], [6.438, 7.816, 10.87], [2.699, 3.933, 9.528], [7.906, 3.385, 8.803], [1.195, 2.652, 11.532], [3.947, 0.714, 7.832], [4.203, 0.486, 12.172], [9.305, 6.053, 7.353], [10.322, 1.226, 9.948], [6.349, 5.993, 7.308], [1.805, 5.218, 11.574], [4.754, 1.912, 11.61], [7.565, 9.588, 8.802], [6.233, 4.165, 5.372], [0.547, 7.704, 11.901], [6.339, 5.727, 5.702], [6.504, 0.295, 8.576], [4.978, 0.546, 9.035], [1.153, 9.124, 11.428], [2.498, 0.951, 5.686], [7.126, 8.416, 7.783], [6.422, 2.822, 6.239], [9.533, 4.225, 5.477], [9.668, 5.461, 11.721], [5.678, 7.152, 9.595], [3.727, 3.169, 11.86], [4.531, 9.757, 9.876], [5.906, 7.376, 8.014], [1.915, 7.717, 20.963], [9.158, 2.874, 20.795], [0.282, 4.137, 21.364], [9.023, 7.122, 24.515], [5.553, 7.89, 20.838], [2.019, 8.376, 22.931], [8.901, 4.107, 19.33], [2.022, 0.401, 23.125], [3.772, 9.788, 23.414], [5.522, 8.376, 22.933], [0.432, 10.579, 19.639], [10.775, 5.972, 24.938], [3.772, 3.165, 24.886], [9.022, 5.649, 23.129], [10.772, 8.412, 24.887], [5.52, 3.125, 22.929], [7.268, 3.164, 24.885], [7.271, 8.414, 24.89], [3.773, 0.725, 24.939], [3.789, 6.999, 20.908], [3.76, 4.322, 21.33], [1.802, 2.009, 16.865], [3.772, 4.537, 23.414], [10.772, 9.787, 23.417], [0.29, 3.584, 14.373], [0.71, 6.123, 14.161], [10.773, 3.164, 24.884], [7.271, 0.725, 24.944], [2.022, 3.127, 22.929], [7.163, 4.254, 21.33], [0.37, 10.481, 17.519], [3.773, 5.974, 24.942], [7.286, 6.913, 20.802], [9.021, 8.376, 22.933], [5.524, 0.4, 23.125], [7.284, 0.198, 19.571], [3.591, 3.02, 19.184], [5.521, 5.651, 23.126], [2.553, 0.317, 19.426], [7.272, 9.787, 23.419], [3.906, 9.631, 21.166], [2.024, 7.121, 24.513], [2.866, 3.716, 17.509], [0.992, 8.204, 16.107], [9.572, 8.329, 17.31], [9.021, 0.4, 23.13], [3.374, 8.126, 16.454], [5.523, 1.872, 24.513], [7.111, 1.892, 20.618], [9.022, 1.872, 24.514], [5.522, 7.122, 24.515], [7.27, 5.975, 24.939], [0.644, 1.754, 20.697], [2.025, 3.229, 20.725], [0.388, 9.409, 21.262], [10.773, 0.724, 24.94], [2.023, 1.874, 24.512], [3.291, 5.616, 18.027], [9.535, 2.72, 17.038], [9.009, 7.845, 20.917], [7.271, 4.538, 23.414], [1.79, 8.242, 19.057], [10.773, 4.537, 23.414], [7.489, 0.957, 15.158], [1.214, 3.952, 18.852], [10.676, 6.795, 20.931], [10.075, 4.538, 17.901], [2.025, 5.652, 23.122], [2.009, 6.963, 17.581], [3.768, 8.415, 24.884], [9.021, 3.126, 22.93], [5.914, 7.701, 17.081], [6.117, 3.989, 18.374], [1.072, 0.782, 16.376], [5.908, 4.238, 16.868], [7.444, 10.209, 16.051], [1.396, 4.893, 16.29], [7.819, 7.485, 17.31], [2.244, 10.355, 15.853], [8.92, 2.69, 15.191], [7.356, 0.165, 17.527], [9.25, 9.001, 19.189], [2.318, 8.794, 15.47], [10.462, 6.574, 17.883], [4.595, 3.567, 16.422], [9.122, 1.046, 19.66], [9.502, 4.99, 15.793], [3.801, 0.442, 20.29], [2.576, 8.625, 14.055], [6.241, 9.275, 15.802], [7.246, 9.49, 21.174], [3.651, 1.636, 21.258], [5.499, 3.347, 20.508], [5.649, 8.379, 18.886], [7.076, 3.674, 16.032], [5.13, 0.61, 19.532], [5.781, 5.757, 16.592], [10.558, 1.054, 15.276], [8.758, 9.455, 15.824], [0.406, 4.995, 15.028]]}, "run_times": ["melt and quench of 2 cells with the learned potential PET-MAD, 64 runs (172 atoms): 2,131 to 17,304 s each on 4 vCPUs (AMD EPYC, Intel Xeon).", "r²SCAN relaxation, 128 runs (172 atoms): 285 to 2,963 s each on 16 vCPUs (AMD EPYC, Intel Xeon).", "HSE06 single point, 4 runs (172 atoms): 396 to 627 s each on 16 vCPUs (AMD EPYC)."]}